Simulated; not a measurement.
{"formula": "AuTiS2", "space_group": "P6_3/mmc", "property": "orbital make-up of the electronic states", "method": {"name": "r²SCAN, with Löwdin's projections of the states", "program": "our DFT code", "known_error": "In our tests on 61 crystals, our DFT code and VASP agreed within 0.05 eV on a centre and 1 point on a share nine times in ten, but another choice of orbitals often changes a share by 10 to 60% of itself, and typically moves a centre by 0.1 eV, or by 0.3 for an early metal's d and 0.7 for a metal's p."}, "notes": ["Our DFT code projects the states on free atoms' orbitals, made orthogonal by Löwdin's method, and our own script averages over energy, so counts and shares are approximate.", "A shell's centre is the mean energy of the middle 80% of its filled states, over all its element's atoms, and its marks are the means around their 10% and 90% points. Its count includes its share of the bonds, so a formally empty shell has one too.", "Energies are from the valence-band top, and states are counted down to −12 eV, or −17 for Ti 3d and S 3p. A shell may have gaps between its marks, so its centre is a mean and needn't be a level. Weight in a distant band can pull a mark far out, and the centre too.", "The shares of the highest filled and the lowest empty state are means over any states that are degenerate with them. Those within 0.3 eV can differ, since a flatter band nearby can outweigh that state.", "The rest of the states lies in shells that aren't named, such as most elements' outer s, or in no orbital, as between the atoms. Most metals' empty p shells aren't projected on, so their neighbours' counts and shares take in part of that weight.", "These states are calculated without spin–orbit coupling, which would split Au 5d.", "The remaining notes are on the crystal's structure and ground state.", "r²SCAN can choose the wrong magnetic order, or give one to a crystal that really has none."], "caution": "The crystal's structure or ground state is in some doubt; see the notes after the results.", "structure": {"cell": {"a": 3.422, "c": 15.038}, "sites": [["Au", "2a", 0, 0, 0], ["Ti", "2c", "1/3", "2/3", 0.25], ["S", "4e", 0, 0, 0.1534]], "relaxed_in": "r²SCAN", "starting_structure": "a calculated one from the Alexandria database"}, "values": {"filled_shells": {"Au 5d": {"electrons_per_atom": 9.6, "centre_eV": -3.93, "lower_mark_eV": -5.8, "upper_mark_eV": -2.4}, "Ti 3d": {"electrons_per_atom": 2.8, "centre_eV": -2.82, "lower_mark_eV": -8.0, "upper_mark_eV": -0.5}, "S 3p": {"electrons_per_atom": 4.6, "centre_eV": -4.23, "lower_mark_eV": -6.8, "upper_mark_eV": -2.3}}, "shares_within_0.3_eV_of_the_valence_band_top_percent": {"Ti 3d": 87, "S 3p": 8, "Au 5d": 1, "the rest": 4}, "shares_within_0.3_eV_of_the_conduction_band_bottom_percent": {"Ti 3d": 72, "S 3p": 7, "Au 5d": 2, "the rest": 19}, "shares_of_the_highest_filled_state_percent": {"Ti 3d": 89, "S 3p": 8, "Au 5d": 1, "the rest": 2}, "shares_of_the_lowest_empty_state_percent": {"Ti 3d": 71, "S 3p": 5, "Au 5d": 2, "the rest": 22}}, "ground_state": {"method": "r²SCAN", "program": "our DFT code", "energy_above_hull_meV_per_atom": 49, "magnetic_order": "antiferromagnetic"}, "notes_on_the_results": {"notes": ["The remaining notes are on the crystal's structure and ground state.", "Calculated moments can open a gap as narrow as this crystal's in one that is really a metal, as r²SCAN's do in TaSe₂, though a real gap may also be wider."]}, "run_times": {"this_property": ["Our DFT code, r²SCAN single point with density of states (8 atoms, 300 k-points, 1,444-point k-mesh for the density of states, spin-polarised): 15 s on 16 vCPUs (AMD EPYC)."]}}